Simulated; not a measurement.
{"formula": "Y2NbRu5B2", "space_group": "P4/mbm", "property": "optical response and colour of a metal", "method": {"name": "r²SCAN", "program": "dft", "known_error": "In our tests on 21 metals, its reflectance near 633 nm missed the measured one by 4 percentage points in the median, but by 19 to 28 in copper, TiN and AuAl₂, and in an earlier test by 38 in VN."}, "notes": ["The spectrum is that of independent particles, without local fields or spin–orbit coupling. The free electrons' damping isn't calculated, but taken as 0.1 eV. The transitions between bands are smeared by 0.1 eV, and their lifetimes, which would smooth peaks and dips, are left out.", "A reflectance is a flat surface's at normal incidence, and the colour is that of its mirror reflection in daylight. They and ε are means over polarisations. The film is free-standing and has that mean ε, and the sunlight is AM1.5G. The sphere is far smaller than the wavelength, and a value for a range is a mean over photon energy. The dip is the lowest clear local minimum from 390 to 750 nm, and its place is only rough.", "The lowest plasmon is taken as the first energy at which ε₁ rises through zero with an ε₂ under 2, or under 5 if that zero is sharp. The strongest peak of energy loss can lie far higher. Over 8 eV ε₁ often grazes zero, so the plasmon can be many eV wide, and another zero could have counted. Its energy hasn't been tested against measurement."], "values": {"unscreened_plasma_energy_of_free_electrons_eV": 3.73, "least_unscreened_plasma_energy_over_polarisations_eV": 3.03, "polarisation_of_plasmon_and_onset": "along c", "lowest_plasmon_eV": 13.26, "interband_onset_eV": null, "reflectance_percent": {"450 nm": 55, "550 nm": 52, "633 nm": 48, "650 nm": 47}, "permittivity_at_633_nm": {"ε1": 13, "ε2": 19}, "dip_in_reflectance": {"wavelength_nm": 690, "reflectance_percent": 46}, "interband_ε2": {"0.5 eV": 83, "0.75 eV": 46, "1 eV": 29, "1.25 eV": 19, "1.5 eV": 16, "2 eV": 20, "3 eV": 23, "5 eV": 11}, "colour_CIELAB": {"L*": 77, "a*": -2, "b*": -3, "C*": 4}, "sunlight_absorbed_by_an_opaque_piece_percent": 45, "daylight_through_a_10_nm_film_percent": 19, "width_of_hyperbolic_range_eV": 0.0, "absorption_of_a_small_sphere_in_water_um2_per_um3": {"400 to 700 nm": 8.9, "700 to 1350 nm": 6.2}, "mean_interband_ε2_from_800_to_2500_nm": 34}, "structure": {"cell": {"a": 9.629, "c": 3.114}, "sites": [["Y", "4g", 0.1748, 0.6748, 0], ["Nb", "2a", 0, 0, 0], ["Ru", "2c", 0, 0.5, 0.5], ["Ru", "8j", 0.0709, 0.2178, 0.5], ["B", "4g", 0.3796, 0.8796, 0]], "relaxed_in": "r²SCAN", "starting_structure": "a calculated one from the Alexandria database"}, "ground_state": {"method": "r²SCAN", "program": "dft", "energy_above_hull_meV_per_atom": 0, "magnetic_order": "none"}, "notes_on_the_results": {"notes": ["The free electrons' plasma energy is 3.73 eV (3.0 across c and 4.8 along c). The plasmon is given for light polarised along c, where the crystal conducts best. That polarisation's ε₁ first rises through zero at 1.08 eV, but with an ε₂ of 16 that is too damped to count as a plasmon. The lowest zero that is sharp, or has little loss, is the plasmon at 13.26 eV.", "Up to 8 eV, the mean ε₂ of the transitions between bands has a local peak of 25 at 2.7 eV. For light polarised along c, the ε₂ of the transitions between bands is already over 1 at 0.3 eV, the lowest energy that is looked at, so no onset is given. A clear window, in which it stays under 1 just above the plasmon, is looked for only where the plasmon lies under 5 eV.", "At 633 nm, depending on the polarisation, it reflects 46% across c and 52% along c, a contrast of 7 points by the unrounded values.", "Between 0.5 and 5 eV, a small sphere of it in water absorbs with its most prominent peak at 1.50 eV, where its cross-section for each volume is 7.5 μm² per μm³ and ε is 2.5 + 16i for the polarisation that absorbs most. By 5 eV that cross-section has risen further, to 45. The sphere's plasmon needs ε₁ near −3.5 and a small ε₂.", "From 1.08 eV to 1.41 eV, ε₁ is negative for one polarisation and positive for another, and that is the widest of several such stretches. But to count as hyperbolic it has to be larger in size than ε₂ in both, and no such range is 0.05 eV wide. Within that stretch it comes nearest at 1.28 eV, where ε is −5.4 + 20i across c and 4.8 + 17i along c."]}, "run_times": {"this_property": ["r²SCAN single point with independent-particle optics (20 atoms, 224 k-points, 112-point k-mesh for the optics, 292 bands, k·p interpolation between the k-points): 5.0 min on 4 vCPUs (Intel Xeon)."]}}